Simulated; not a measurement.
{"formula": "Y3RuAl3Ge2", "space_group": "P-62m", "property": "electric field gradients and quadrupole couplings", "method": {"name": "r²SCAN", "program": "dft", "known_error": "In our tests on 74 crystals, 83 quadrupole couplings of various elements lay typically 10% from the measured ones, and within 25% four times in five, though small ones can be far off."}, "notes": ["The gradients are for atoms at rest. Vzz is the tensor's principal value of largest size. A coupling is the size of eQVzz/h, for the isotope's tabulated quadrupole moment Q (Stone, IAEA, INDC(NDS)-0833, 2021)."], "caution": "Some of these results are doubtful; see the notes after them.", "structure": {"cell": {"a": 6.967, "c": 4.237}, "sites": [["Y", "3f", 0.417, 0, 0], ["Ru", "1a", 0, 0, 0], ["Al", "3g", 0.7749, 0, 0.5], ["Ge", "2d", "1/3", "2/3", 0.5]], "relaxed_in": "r²SCAN", "starting_structure": "a calculated one from the Alexandria database"}, "values": {"sites": {"Y": {"Vzz_1e21_V_per_m2": 2.92, "asymmetry": 0.75}, "Ru": {"Vzz_1e21_V_per_m2": 0.92, "asymmetry": 0.0, "isotope": "101Ru", "quadrupole_coupling_size_MHz": 10.2, "highest_NQR_line_MHz": 3.06}, "Al": {"Vzz_1e21_V_per_m2": -3.71, "asymmetry": 0.34, "Vzz_axis": "along c", "isotope": "27Al", "quadrupole_coupling_size_MHz": 13.2, "highest_NQR_line_MHz": 3.86}, "Ge": {"Vzz_1e21_V_per_m2": -7.72, "asymmetry": 0.0, "isotope": "73Ge", "quadrupole_coupling_size_MHz": 36.6, "highest_NQR_line_MHz": 6.1}}}, "ground_state": {"method": "r²SCAN", "program": "dft", "energy_above_hull_meV_per_atom": 0, "magnetic_order": "none"}, "notes_on_the_results": {"notes": ["By Löwdin's projections, Al's p orbital along the axis of Vzz holds 0.93 electrons, and the two across it 0.65 each on average. These counts move charge from anions to cations, so they compare only between sites with like neighbours, and to about 0.03 electron. In our tests such counts followed large changes of a gradient, but not always those of about 10%.", "At Y, Ru and Ge, a coarser mesh of k-points may change the gradient by up to a quarter, or by 0.04 × 10²¹ V/m² where it is small."]}, "run_times": {"this_property": ["r²SCAN single point with electric field gradients (9 atoms, 2,736 k-points): 13 s on 16 vCPUs (AMD EPYC).", "r²SCAN single point with electric field gradients (9 atoms, 1,215 k-points): 26 s on 4 vCPUs (AMD EPYC).", "r²SCAN single point (9 atoms, 588 k-points): 21 s on 4 vCPUs (AMD EPYC).", "Together these used 6.6 vCPU-minutes."]}}